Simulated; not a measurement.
{"formula": "LaPd4Ag", "space_group": "F-43m", "property": "optical response and colour of a metal", "method": {"name": "r²SCAN", "program": "dft", "known_error": "In our tests on 21 metals, its reflectance near 633 nm missed the measured one by 4 percentage points in the median, but by 19 to 28 in copper, TiN and AuAl₂, and in an earlier test by 38 in VN."}, "notes": ["The spectrum is that of independent particles, without local fields or spin–orbit coupling. The free electrons' damping isn't calculated, but taken as 0.1 eV. The transitions between bands are smeared by 0.1 eV, and their lifetimes, which would smooth peaks and dips, are left out.", "A reflectance is a flat surface's at normal incidence, and the colour is that of its mirror reflection in daylight. They and ε are means over polarisations. The film is free-standing and has that mean ε, and the sunlight is AM1.5G. The sphere is far smaller than the wavelength, and a value for a range is a mean over photon energy. The dip is the lowest clear local minimum from 390 to 750 nm, and its place is only rough.", "r²SCAN misplaces the f levels of La, so the transitions from or to them are unreliable.", "The lowest plasmon is taken as the first energy at which ε₁ rises through zero with an ε₂ under 2, or under 5 if that zero is sharp. The strongest peak of energy loss can lie far higher. Over 8 eV ε₁ often grazes zero, so the plasmon can be many eV wide, and another zero could have counted. Its energy hasn't been tested against measurement."], "values": {"unscreened_plasma_energy_of_free_electrons_eV": 3.97, "lowest_plasmon_eV": 9.23, "interband_onset_eV": null, "reflectance_percent": {"450 nm": 56, "550 nm": 53, "633 nm": 51, "650 nm": 52}, "permittivity_at_633_nm": {"ε1": 1.1, "ε2": 18}, "dip_in_reflectance": {"wavelength_nm": 600, "reflectance_percent": 48}, "interband_ε2": {"0.5 eV": 73, "0.75 eV": 39, "1 eV": 28, "1.25 eV": 18, "1.5 eV": 21, "2 eV": 17, "3 eV": 11, "5 eV": 9.2}, "colour_CIELAB": {"L*": 78, "a*": -4, "b*": -4, "C*": 5}, "sunlight_absorbed_by_an_opaque_piece_percent": 43, "daylight_through_a_10_nm_film_percent": 22, "absorption_of_a_small_sphere_in_water_um2_per_um3": {"400 to 700 nm": 17, "700 to 1350 nm": 6.3}, "mean_interband_ε2_from_800_to_2500_nm": 33}, "structure": {"cell": {"a": 7.615}, "sites": [["La", "4a", 0, 0, 0], ["Pd", "16e", 0.6244, 0.6244, 0.6244], ["Ag", "4c", 0.25, 0.25, 0.25]], "relaxed_in": "r²SCAN", "starting_structure": "a calculated one from the Alexandria database"}, "ground_state": {"method": "r²SCAN", "program": "dft", "energy_above_hull_meV_per_atom": 17, "magnetic_order": "none"}, "notes_on_the_results": {"notes": ["The mean ε₁ first rises through zero at 1.30 eV, but with an ε₂ of 19 that is too damped to count as a plasmon. The lowest zero that is sharp, or has little loss, is the plasmon at 9.23 eV.", "Up to 8 eV, the mean ε₂ of the transitions between bands has local peaks of 73 at 0.5 eV, 22 at 2.4 eV and 9.4 at 4.9 eV. It is already over 1 at 0.3 eV, the lowest energy that is looked at, so no onset is given. A clear window, in which it stays under 1 just above the plasmon, is looked for only where the plasmon lies under 5 eV.", "Between 0.5 and 5 eV, a small sphere of it in water absorbs with its most prominent peak at 3.93 eV, where its cross-section for each volume is 51 μm² per μm³ and ε is −0.76 + 7.2i. The sphere's plasmon needs ε₁ near −3.5 and a small ε₂."]}, "run_times": {"this_property": ["r²SCAN single point with independent-particle optics (6 atoms, 8×8×8 k-mesh, 117 bands, k·p interpolation between the k-points): 42 s on 4 vCPUs (AMD EPYC)."]}}